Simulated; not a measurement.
{"title": "A matched pair for the selective deposition of Mo: Mo(CO)₆, with thiophene as the inhibitor, on TiN(100) and on SiO₂", "precursor": "Mo(CO)₆ [hexacarbonylmolybdenum]", "inhibitor": "thiophene", "co-reactant": "H₂ [hydrogen]", "series": ["Selective deposition: each precursor, after thiophene, on two surfaces. The first is bare TiN(100), and the second is amorphous SiO₂ with 4.1 OH per nm²", "Selective deposition: Mo(CO)₆ [hexacarbonylmolybdenum], after each inhibitor, on two surfaces. The first is bare TiN(100), and the second is amorphous SiO₂ with 4.1 OH per nm²"], "method": "Plane-wave PAW DFT, on periodic slabs. Learned potentials quenched any glass and proposed the poses and paths, and r²SCAN+rVV10 refined the lowest, so it gives the structures, bond lengths and charges. The other functionals' energies are single points on those structures, with hybrids only where the slab has a gap. A lower pose or path may exist, and only a few sorts of first reaction were searched. On a layer those were up to three sorts at what is left of the surface, and one attack on the inhibitor.", "known_errors": "Such calculations failed our test of whether they predict a measured selectivity. A kinetic rule, which we fixed beforehand, turned their energies into a call of growth on one surface, on the other, or with no selectivity. It was right for 22 of 50 published cases (44%), where always saying “no selectivity” is right for 25. Of the 25 selective cases it got 6 and had 3 backwards, and it called 9 of the other 25 selective. Where all the functionals agreed it was right for 19 of 38. On 24 further cases it got 11, as does that same guess. This tests the slabs, the energies and that rule together, and says nothing of any one energy's accuracy. The simpler comparisons of rates that are given here weren't tested themselves, and neither they nor the methods' agreement should be read as a forecast of whether or where a film grows. Each surface is one small, ideal patch, which is taken to stay as it is. A rate is that of the most reactive site that was found, however scarce, so a face with few such sites can seem as reactive as one with many. Steps, grain boundaries, dirt, later reactions, the precursor's decomposition in the gas and the growth of nuclei are left out, so a ratio of first steps' rates isn't a film's selectivity. This method's transition states missed our check against measurements: r²SCAN+rVV10 put 18 of 19, mostly of small molecules on silicon and metals, lower against the gas than experiments do, and was off by 0.38 eV on average (76% of their mean size, or 3.7 decades in a rate at 250 °C), and rev-vdW-DF2 by 0.30 eV (59%). A second check judged r²SCAN+rVV10's mean errors by pass marks that we fixed beforehand. Its measurements are mostly of small molecules, and its desorptions mostly of weakly bound ones, near 200 K. The 55 free-energy barriers to desorption from metals were 22% off, mostly too high, which passes, but is no better than guessing one value for all (rev-vdW-DF2 was 30% off, mostly too low, and misses). Without Au and Ag r²SCAN+rVV10's error is 32%, which would miss. The 31 on bare oxides and graphite were 18% off, which passes (rev-vdW-DF2 was 29% off, and misses). The 20 prefactors of desorption were 1.5 decades off, mostly too high, which only just passes, but is no better than guessing one value for all. The 16 free-energy barriers to a first reaction on metals were 26% off, mostly too low, which misses (rev-vdW-DF2 was 26% off, mostly too low, and misses). The 14 free-energy barriers to a layer's decomposition on metals were 51% off, mostly too high, which misses, and is no better than guessing one value for all (rev-vdW-DF2 was 50% off, and misses). The worst was four times too high, in a perfect layer that left its fragments no free site, and 3 more layers gave no value. The 10 chances that a precursor reacts at a collision were 4.2 decades off, too high in 8, which misses, and is no better than guessing one value for all (rev-vdW-DF2 was 4.0 decades off, too high in 8, and misses). About half of those references are our estimates from the dose that saturates a face, whereas the calculation is for its best site. The 12 chances that H₂ or CH₄ reacts at a collision with a metal were 1.6 decades off, too high in 12, which passes (rev-vdW-DF2 was 1.0 decades off, too high in 10, and passes). The 43 full layers' densities were 27% off, which misses. On metals the outcome was right for 42 of 43 molecules that react on heating, and 18 of 27 that leave whole, which misses. Another 5 of its slowest cases hadn't ended. No rate was checked for a precursor of Mo, Ru or Hf, on a native oxide, or for any precursor on a layer. The SiO₂ slab isn't in its lowest form. The values here count from the slab as it was prepared, unless they say otherwise.", "definitions": "Energies are electronic ones, in eV, with no zero-point term. A binding energy, a top and a reaction energy count from the surface and the molecule apart, and are negative where they lie lower. A reaction's top is its highest saddle, or what stands in for one, and its products may lie higher still. Its barrier is that top above the whole molecule's bound state, as it's given. No barrier was searched between that state and the gas or a path's start, so the desorption barrier is taken as the binding's size. A reaction's values are those of the site where its path was followed, and its product may lie lower at another. A table of the fastest reaction's rates takes each method's own fastest at each temperature. But on a layer each reaction's way in from the gas was followed too, and gives the top where it's the harder step. A layer's loss counts from the intact layer, with any co-reactant apart. It's that of one of the better-held molecules, so a weaker one may go sooner, and the last ones later. A method that has no value for it is given r²SCAN+rVV10's in the fates. Those and the uptakes are a freshly dosed layer's, before any co-reactant. A star marks what is bound to the surface, and ·H a molecule or ligand that has taken up a hydrogen.", "rates": {"about": "Rates are by transition-state theory, from each named method's energies on r²SCAN+rVV10's structures, with a value for each temperature. The spread is the range of the methods' logarithms. rev-vdW-DF2 and optB88-vdW are close kin, so their agreement shows little. Gases are ideal, with their translation, rigid rotation, symmetry number and spin. Calculated vibrations are r²SCAN+rVV10's harmonic ones, of the whole molecule and of the surface's light atoms that it engages. A small imaginary one counts as real, and any under 50 cm⁻¹ is raised to that. Estimated vibrations come from a rule of ours, which turns a gas's rigid motions into soft vibrations and is fitted to calculated ones, so their prefactors are only typical ones. On 919 calculated states, most of them outside that fit, it misses the free energy's thermal part by 12% on average (about 13-fold in a rate at 280 °C), and by far more with bulky ligands, so it's shifted to match a like calculated state where there is one. For a bulky precursor that is bonded or reacting on an insulator's layer, that shift instead comes from fits of ours to how tightly its structure is held, made on about 4,000 calculated states. With each face left out in turn, they miss those states' thermal part by 5% on average (about threefold in a rate at 250 °C). They're less sure in the most crowded states, and at a top that is no saddle. On a conductor's layer the same fits are used, and are less sure, since they were made on insulators. They're corrected there by half of their mean miss on the clean face, for that precursor or else for others. Every site is taken to cover 0.2 nm², to match the calculated one, to ignore its neighbours and to trap each molecule that strikes it while it's empty. Desorption follows from that by detailed balance. “At once” marks a constant over kT/h, about 10¹³ s⁻¹, where this theory fails and no spread is given. A reaction's rate is how fast an unreacted site is converted for good, if that were its only reaction. A product can fall back until its by-product leaves, or until a further step uses it up, which is assumed to take a second. Only the time that a site spends unreacted is counted, so a rate can exceed that step's. A layer's group that leaves as a molecule counts as lost only once it's in the gas. An H atom that splits off an arriving molecule on a metal is assumed not to return. The rate includes the wait for a molecule, so it can't exceed the collisions, and methods that all reach that limit may still differ on the barrier. Tunnelling, other conformers and a weakly bound molecule's free gliding are left out, so the spread isn't the whole error. These are single steps on an ideal face, and not rates of growth.", "celsius": [150, 250, 350], "pressures_Pa": {"precursor": 10, "inhibitor": 100, "co-reactant": 100}}, "surfaces": {"TiN(100)": {"is": "bare TiN(100)", "work_function_eV": {"r²SCAN+rVV10": 2.79}}, "SiO₂": {"is": "amorphous SiO₂ with 4.1 OH per nm²", "note": "This is one patch of 1.5 nm² of one glass, whose sites differ from each other and from other patches'. It has strained small rings, and hollows about 5 Å deep.", "slab's_band_edges_from_the_vacuum_eV": {"r²SCAN+rVV10": {"highest_filled": -8.15, "lowest_empty": -1.93}, "HSE06-D3(BJ)": {"highest_filled": -9.09, "lowest_empty": -1.75}}}}, "precursor_on_the_clean_surfaces": {"TiN(100)": {"cell": "1.16 nm², 104 atoms before the gas, 3×3 k-points and 540 eV", "whole_molecule": {"shortest_distances_Å": {"its C to the face's Ti": 2.12, "its O to the face's Ti": 2.11}, "its_most_stretched_bond": "Mo–C, by 9%", "bader_charge_of_the_bound_molecule_e": -1.31, "binding_energy_eV": {"r²SCAN+rVV10": -1.66, "rev-vdW-DF2": -1.1, "optB88-vdW": -1.33, "spread": "0.56 eV (34%)"}, "vibrations": "calculated", "desorption": {"log10_prefactor_per_second_at_250_C": 19.5, "log10_rate_constant_per_second": {"r²SCAN+rVV10": [0.3, 4.0, 6.5], "rev-vdW-DF2": [7.0, 9.4, 11.0], "optB88-vdW": [4.2, 7.2, 9.1], "spread": [6.7, 5.4, 4.5]}}}, "fastest_reaction_by_r²SCAN+rVV10_at_250_C": {"equation": "Mo(CO)₆ → Mo(CO)₅* + CO* (one of its paths)", "doubts": ["Some of these results are doubtful; see the notes after them."], "sort": "scission of its Mo–CO bond", "lengths_at_its_top_Å": {"Mo–C, parting": 2.5}, "bader_charge_of_the_gas's_atoms_at_its_end_e": -1.59, "barrier_eV": {"r²SCAN+rVV10": 0.57, "rev-vdW-DF2": 0.53, "optB88-vdW": 0.51, "spread": "0.06 eV (11%)"}, "top_eV": {"r²SCAN+rVV10": -1.09, "rev-vdW-DF2": -0.57, "optB88-vdW": -0.82, "spread": "0.52 eV (48%)"}, "reaction_energy_eV": {"r²SCAN+rVV10": -2.49, "rev-vdW-DF2": -1.81, "optB88-vdW": -2.11, "spread": "0.68 eV (27%)"}, "vibrations": "calculated", "log10_prefactor_per_second_at_250_C": 13.7, "notes_on_the_results": {"doubts": ["Its saddle is DFT's version of a proposed path's top, and wasn't joined to the reactants and the product, so a higher one may lie on the way.", "Its reaction energy is that of a lower form of the product, to which no way was calculated."]}}, "log10_rate_of_the_fastest_reaction_per_site_per_second": {"r²SCAN+rVV10": [4.2, 4.2, 3.8], "rev-vdW-DF2": [4.1, 1.4, -1.3], "optB88-vdW": [4.2, 3.9, 1.1], "spread": [0.1, 2.8, 5.1]}, "other_reactions": [{"equation": "Mo(CO)₆ → MoC₆O₆*, with new covalent bonds", "no_result": "DFT followed it, but its top, its product or its rate was unsound, so its values are left out. As calculated it wasn't clearly faster than those that are given, though it might be."}, {"equation": "Mo(CO)₆ → Mo(CO)₅* + CO* (one of its paths)", "doubts": ["Some of these results are doubtful; see the notes after them."], "r²SCAN+rVV10": {"top_eV": -0.45, "reaction_energy_eV": -2.49}, "notes_on_the_results": {"doubts": ["Its saddle is very loose, or another motion's.", "Its reaction energy is that of a lower form of the product, to which no way was calculated."]}}]}, "SiO₂": {"cell": "1.45 nm², 101 atoms before the gas, 1×1 k-points and 540 eV", "whole_molecule": {"shortest_distances_Å": {"its O to the face's H": 1.9}, "bader_charge_of_the_bound_molecule_e": 0.0, "binding_energy_eV": {"r²SCAN+rVV10": -0.76, "rev-vdW-DF2": -0.64, "optB88-vdW": -0.95, "HSE06-D3(BJ)": -0.89, "ωB97M-V": -0.78, "spread": "0.31 eV (41%)"}, "vibrations": "calculated", "desorption": {"log10_prefactor_per_second_at_250_C": 17.6, "log10_rate_constant_per_second": {"r²SCAN+rVV10": [9.9, 11.4, 12.3], "rev-vdW-DF2": [11.3, 12.5, "at once"], "optB88-vdW": [7.5, 9.5, 10.8], "HSE06-D3(BJ)": [8.3, 10.1, 11.3], "ωB97M-V": [9.6, 11.1, 12.2], "spread": [3.8, 3.0, null]}}}, "fastest_reaction_by_r²SCAN+rVV10_at_250_C": {"equation": "Mo(CO)₆ → Mo(CO)₅* + CO", "sort": "loss of its CO to the gas", "lengths_at_its_top_Å": {"Mo–C, parting": 3.02, "Mo–O, forming": 2.88}, "barrier_eV": {"r²SCAN+rVV10": 1.13, "rev-vdW-DF2": 1.16, "optB88-vdW": 1.09, "HSE06-D3(BJ)": 1.14, "ωB97M-V": 0.99, "spread": "0.17 eV (15%)"}, "top_eV": {"r²SCAN+rVV10": 0.37, "rev-vdW-DF2": 0.52, "optB88-vdW": 0.14, "HSE06-D3(BJ)": 0.25, "ωB97M-V": 0.22, "spread": "0.38 eV (103%)"}, "reaction_energy_with_the_by_product_in_the_gas_eV": {"r²SCAN+rVV10": 0.25, "rev-vdW-DF2": 0.41, "optB88-vdW": 0.06, "HSE06-D3(BJ)": 0.16, "ωB97M-V": 0.05, "spread": "0.36 eV (144%)"}, "desorption_barrier_of_the_by_product_eV": {"r²SCAN+rVV10": 0.11, "rev-vdW-DF2": 0.09, "optB88-vdW": 0.14, "HSE06-D3(BJ)": 0.12, "ωB97M-V": 0.11, "spread": "0.05 eV (45%)"}, "vibrations": "calculated", "log10_prefactor_per_second_at_250_C": 13.3}, "log10_rate_of_the_fastest_reaction_per_site_per_second": {"r²SCAN+rVV10": [-5.7, -4.7, -4.0], "rev-vdW-DF2": [-7.4, -6.1, -5.2], "optB88-vdW": [-2.9, -2.5, -2.1], "HSE06-D3(BJ)": [-4.2, -3.5, -3.0], "ωB97M-V": [-3.8, -3.2, -2.7], "spread": [4.5, 3.6, 3.1]}}}, "inhibitor_on_the_clean_surfaces": {"TiN(100)": {"cell": "1.16 nm², 104 atoms before the gas, 3×3 k-points and 510 eV", "whole_molecule": {"shortest_distances_Å": {"its C to the face's Ti": 2.27, "its S to the face's Ti": 2.57}, "its_most_stretched_bond": "C–S, by 8%", "bader_charge_of_the_bound_molecule_e": -1.03, "binding_energy_eV": {"r²SCAN+rVV10": -1.3, "rev-vdW-DF2": -0.91, "optB88-vdW": -1.06, "spread": "0.39 eV (30%)"}, "vibrations": "calculated", "desorption": {"log10_prefactor_per_second_at_250_C": 18.2, "log10_rate_constant_per_second": {"r²SCAN+rVV10": [3.3, 6.2, 8.1], "rev-vdW-DF2": [7.9, 9.9, 11.2], "optB88-vdW": [6.0, 8.4, 9.9], "spread": [4.6, 3.7, 3.1]}}}, "fastest_reaction_by_r²SCAN+rVV10_at_250_C": {"equation": "thiophene → C₄H₃S* + H*, by C–H scission, on the face's metal atoms", "doubts": ["Some of these results are doubtful; see the notes after them."], "sort": "scission of one of its C–H bonds on the face's metal atoms", "lengths_at_its_top_Å": {"C–H, parting": 1.69}, "bader_charge_of_the_gas's_atoms_at_its_end_e": -1.15, "barrier_eV": {"r²SCAN+rVV10": 1.83, "rev-vdW-DF2": 1.71, "optB88-vdW": 1.72, "spread": "0.12 eV (7%)"}, "top_eV": {"r²SCAN+rVV10": 0.54, "rev-vdW-DF2": 0.8, "optB88-vdW": 0.66, "spread": "0.26 eV (48%)"}, "reaction_energy_eV": {"r²SCAN+rVV10": -0.33, "rev-vdW-DF2": 0.04, "optB88-vdW": -0.17, "spread": "0.37 eV (112%)"}, "vibrations": "calculated", "log10_prefactor_per_second_at_250_C": 14.7, "notes_on_the_results": {"doubts": ["By r²SCAN+rVV10 at 250 °C its H could return within a second, so its rate holds only if that H is carried off."]}}, "log10_rate_of_the_fastest_reaction_per_site_per_second": {"r²SCAN+rVV10": [-3.8, -2.6, -1.9], "rev-vdW-DF2": [-6.4, -5.1, -4.0], "optB88-vdW": [-3.7, -3.7, -2.8], "spread": [2.7, 2.5, 2.1]}, "other_reactions": [{"equation": "thiophene → C₄H₄S*, with its ring open", "r²SCAN+rVV10": {"reaction_energy_eV": -0.92}, "notes_on_the_results": {"doubts": ["At 250 °C its product mostly falls back."]}}, {"equation": "thiophene → C₄H₃S* + H*, by C–H scission, with the H going to the face's N", "r²SCAN+rVV10": {"top_eV": 0.39, "reaction_energy_eV": 0.07}, "notes_on_the_results": {"doubts": ["At 250 °C its product mostly falls back."]}}]}}, "inhibitor_layers": {"TiN(100)": {"form": "a layer of C₄H₃S from thiophene, held by C–Ti and S–Ti bonds (thiophene → C₄H₃S* + ½ H₂)", "doubts": ["Some of these results are doubtful; see the notes after them."], "molecules_in_the_cell": 7, "molecules_per_nm2": 3.9, "height_Å": 5.1, "bonds_to_the_face": {"S–Ti": {"for_each_molecule": 0.9, "mean_Å": 2.83}, "C–Ti": {"for_each_molecule": 1.0, "mean_Å": 2.15}}, "share_of_the_face_hidden_from_above": 0.89, "widest_opening_from_above_Å": 2.0, "widest_opening_with_one_missing_Å": 3.9, "energy_of_adding_the_first_eV": {"r²SCAN+rVV10": -0.48, "rev-vdW-DF2": -0.26, "optB88-vdW": -0.39, "spread": "0.22 eV (46%)"}, "loss_by_H₂": {"equation": "C₄H₃S* + H₂ → thiophene + H*", "top_eV": {"r²SCAN+rVV10": 0.41, "rev-vdW-DF2": 0.43, "optB88-vdW": 0.5, "spread": "0.09 eV (22%)"}, "reaction_energy_with_the_by_product_in_the_gas_eV": {"r²SCAN+rVV10": 0.75, "rev-vdW-DF2": 0.7, "optB88-vdW": 0.85, "spread": "0.15 eV (20%)"}, "vibrations": "calculated", "log10_rate_per_molecule_per_second": {"r²SCAN+rVV10": [-2.0, -1.0, -0.3], "rev-vdW-DF2": [-2.2, -1.2, -0.5], "optB88-vdW": [-3.1, -1.8, -1.0], "spread": [1.1, 0.8, 0.7]}}, "notes_on_the_results": {"doubts": ["By r²SCAN+rVV10 this form wouldn't be taken up in 100 s at 100 Pa and then stay for a second, between 100 and 300 °C, so the layer may not form.", "The program warned of the cell with 6 molecules (density in vacuum).", "The program warned of the cell with 7 molecules (density in vacuum).", "The program warned of the cell with 8 molecules (density in vacuum).", "The program warned of the layer with a hole (density in vacuum)."]}}, "SiO₂": {"no_layer": "No layer was built, since by r²SCAN+rVV10 the whole molecule leaves within a second even at 100 °C, and no reaction that was found would leave a lasting product within an hour at 1 kPa and up to 400 °C."}}, "precursor_on_a_full_layer": {"TiN(100)": {"note": "These take the layer as given, though r²SCAN+rVV10 doesn't show it to stay at 150 or 250 °C.", "cell": "1.78 nm², with 216 atoms in the slab and its layer, 2×2 k-points and a cutoff of 540 eV", "not_searched": ["The clean face's reaction Mo(CO)₆ → MoC₆O₆*, with new covalent bonds wasn't searched here."], "whole_molecule": {"shortest_distances_Å": {"its O to the face's Ti": 2.55}, "height_of_its_Mo_above_the_undisturbed_layer's_highest_heavy_atom_Å": 1.0, "bader_charge_of_the_bound_molecule_e": -0.09, "binding_energy_eV": {"r²SCAN+rVV10": -0.62, "rev-vdW-DF2": -0.38, "optB88-vdW": -0.67, "spread": "0.29 eV (47%)"}, "vibrations": "estimated", "desorption": {"log10_prefactor_per_second_at_250_C": 16.4, "log10_rate_constant_per_second": {"r²SCAN+rVV10": [10.4, 11.6, 12.3], "rev-vdW-DF2": ["at once", "at once", "at once"], "optB88-vdW": [9.7, 11.0, 11.9]}}}, "fastest_reaction_by_r²SCAN+rVV10_at_250_C": {"equation": "[C₄H₃S]* + Mo(CO)₆ → [C₄H₃S]Mo(CO)₅* + CO, where the inhibitor's group is in square brackets", "doubts": ["Some of these results are doubtful; see the notes after them."], "sort": "an attack at a lone pair of the inhibitor's S", "lengths_at_its_top_Å": {"Mo–C, parting": 3.16, "Mo–S, forming": 3.07}, "barrier_eV": {"r²SCAN+rVV10": 1.23, "rev-vdW-DF2": 1.24, "optB88-vdW": 1.2, "spread": "0.04 eV (3%)"}, "top_eV": {"r²SCAN+rVV10": 0.61, "rev-vdW-DF2": 0.86, "optB88-vdW": 0.52, "spread": "0.34 eV (56%)"}, "reaction_energy_with_the_by_product_in_the_gas_eV": {"r²SCAN+rVV10": 0.47, "rev-vdW-DF2": 0.69, "optB88-vdW": 0.42, "spread": "0.27 eV (57%)"}, "desorption_barrier_of_the_by_product_eV": "The products lie under 0.1 eV higher apart than where the path ended, which may be a strained state.", "vibrations": "estimated", "log10_prefactor_per_second_at_250_C": 11.3, "notes_on_the_results": {"doubts": ["Other bonds changed too, or an inhibitor was pushed up, and the energies include that."]}}, "log10_rate_of_the_fastest_reaction_per_site_per_second": {"r²SCAN+rVV10": [-8.9, -7.5, -6.4], "rev-vdW-DF2": [-11.9, -9.9, -8.5], "optB88-vdW": [-7.9, -6.6, -5.7], "spread": [4.0, 3.3, 2.8]}}}, "precursor_on_a_layer_with_one_molecule_missing": {"TiN(100)": {"note": "These take the layer as given, though r²SCAN+rVV10 doesn't show it to stay at 150 or 250 °C.", "cell": "1.78 nm², with 208 atoms in the slab and its layer, 2×2 k-points and a cutoff of 540 eV", "not_searched": ["The clean face's reaction Mo(CO)₆ → MoC₆O₆*, with new covalent bonds wasn't searched here."], "whole_molecule": {"shortest_distances_Å": {"its O to the face's Ti": 2.29}, "height_of_its_Mo_above_the_undisturbed_layer's_highest_heavy_atom_Å": -0.1, "bader_charge_of_the_bound_molecule_e": -0.14, "binding_energy_eV": {"r²SCAN+rVV10": -1.11, "rev-vdW-DF2": -0.77, "optB88-vdW": -1.14, "spread": "0.37 eV (33%)"}, "vibrations": "estimated", "desorption": {"log10_prefactor_per_second_at_250_C": 17.6, "log10_rate_constant_per_second": {"r²SCAN+rVV10": [5.4, 7.8, 9.3], "rev-vdW-DF2": [9.4, 11.0, 12.0], "optB88-vdW": [5.0, 7.5, 9.1], "spread": [4.4, 3.5, 2.9]}}}, "fastest_reaction_by_r²SCAN+rVV10_at_250_C": {"equation": "Mo(CO)₆ → Mo(CO)₅* + CO*", "doubts": ["Some of these results are doubtful; see the notes after them."], "sort": "scission of its Mo–CO bond", "lengths_at_its_top_Å": {"Mo–C, parting": 2.84}, "barrier_eV": {"r²SCAN+rVV10": 1.0, "rev-vdW-DF2": 1.07, "optB88-vdW": 1.04, "spread": "0.07 eV (7%)"}, "top_eV": {"r²SCAN+rVV10": -0.11, "rev-vdW-DF2": 0.3, "optB88-vdW": -0.1, "spread": "0.41 eV (373%)"}, "reaction_energy_eV": {"r²SCAN+rVV10": -0.99, "rev-vdW-DF2": -0.63, "optB88-vdW": -1.02, "spread": "0.39 eV (39%)"}, "vibrations": "estimated", "log10_prefactor_per_second_at_250_C": 11.9, "notes_on_the_results": {"doubts": ["By r²SCAN+rVV10 at 250 °C its product mostly falls back, so its rate rests on the assumed further step, and would be higher if that is quicker, as when its parts move apart on the metal or one of them desorbs.", "The search moved inhibitors by up to 1.6 Å across the face, and the energies include that. No barrier to those moves was calculated, so the layer may block more than this shows.", "Other bonds changed too, or an inhibitor was pushed up, and the energies include that."]}}}}, "comparison": {"about": "These are calculated steps on ideal slabs, and no forecast of whether or where a film grows, even where the methods agree. A rule that we built on such steps called 22 of 50 published cases of selective deposition rightly (44%), where always saying “no selectivity” gets 25. What follows comes from the same states as the rates above. The precursor's uptake is how often an empty site gains it for at least a second. Where the bound molecule stays that long, every collision is assumed to count, less any that a calculated saddle before that state turns back. Otherwise it's the collisions times the chance of its likeliest reaction that leaves its central atom there. It has a range where a product can fall back or carry that atom off, or where the whole molecule, if it ignored its neighbours, would fill most sites but leaves within a second, as the further step that uses that state up takes a second or no time. Where r²SCAN+rVV10 has a by-product leave within that second, its calculated exit is the further step, and gives no range. By our own criterion the inhibitor stays where a lone molecule takes the layer's form within 100 s at 100 Pa, and then can't return to the gas within a second. A form that loses an H to a metal, or an acidic one to a bare metallic nitride's N or a metal's adsorbed O (whose hop to the metal is assumed), stays instead unless it's over 0.2 eV uphill in free energy, with that H adsorbed or gone as H₂ at 0.1 Pa, and always where we lack the H's energy. The layer is then taken to be complete, unless heat removes one of its molecules, or takes one over the top of a scission on a metal (other than a β hydrogen's), within a second, which may only thin it, and the precursor then has no rate. Nor has it where a form that wouldn't last crosses such a top, or loses one of two fragments other than H, sooner than it returns to the gas. Otherwise, where no form stays the surface is taken to be clean, though a few molecules may still break there, and where only another form does, whose layer wasn't calculated, the precursor has no rate. A layer is full by our own cut-off on what a further molecule gains, and a missing molecule's site is as it was before the inhibitor came. Further bonds, cross-links and reactions of a molecule's leftover ligands are left out, and only a few sorts of loss were searched. A form that has given off a by-product is assumed not to return, though on a hydroxylated oxide it might, by taking a neighbouring OH's proton.", "the_inhibitor's_fate": {"TiN(100)": {"note": "These leave out its decomposition, which has no calculated rate.", "r²SCAN+rVV10": ["reacts too slowly to stay", "reacts too slowly to stay", "stays only if its by-product can't return"], "rev-vdW-DF2": ["reacts too slowly to stay", "reacts too slowly to stay", "doesn't stay"], "optB88-vdW": ["reacts too slowly to stay", "reacts too slowly to stay", "reacts too slowly to stay"]}, "SiO₂": {"r²SCAN+rVV10": ["doesn't stay", "doesn't stay", "doesn't stay"], "rev-vdW-DF2": ["doesn't stay", "doesn't stay", "doesn't stay"], "optB88-vdW": ["doesn't stay", "doesn't stay", "doesn't stay"], "HSE06-D3(BJ)": ["doesn't stay", "doesn't stay", "doesn't stay"], "ωB97M-V": ["doesn't stay", "doesn't stay", "doesn't stay"]}}, "log10_of_the_precursor's_uptake_on_TiN(100)_over_that_on_SiO₂": {"without the inhibitor": {"r²SCAN+rVV10": [9.9, 8.8, 7.8], "rev-vdW-DF2": [11.5, "7.5 to 9.5", "3.9 to 7.8"], "optB88-vdW": [7.1, 6.4, "3.2 to 6.1"], "spread": [4.4, 3.1, 4.6]}}, "at_250_C": {"the inhibitor": "By r²SCAN+rVV10, on TiN(100) the inhibitor reacts too slowly to stay, and on SiO₂ it doesn't stay. On TiN(100) the inhibitor would react in about 10^2.6 s, so a longer dose or a slightly lower barrier would leave some of it.", "without the inhibitor": "By r²SCAN+rVV10, on TiN(100) the precursor is taken up by reacting (Mo(CO)₆ → Mo(CO)₅* + CO* (one of its paths)), at about 10^4 s⁻¹. On TiN(100) part of that reaction's way has no calculated top, so the rate may be too high. On SiO₂ the precursor is taken up by reacting (Mo(CO)₆ → Mo(CO)₅* + CO), at about 10^-5 s⁻¹. Its calculated uptake is at least tenfold faster on TiN(100) by all 3 methods."}}, "run_times": {"about": "Measured hours of all the calculations that this pair draws on, most of which other records share. A card is a GPU.", "programs": ["dft", "dft", "PET-MAD-S 1.6.0", "dft-python", "simple-dftd3 1.7"], "r²SCAN+rVV10": {"core_hours": 1853.34}, "rev-vdW-DF2": {"core_hours": 189.46}, "optB88-vdW": {"core_hours": 226.42}, "HSE06-D3(BJ)": {"core_hours": 0.16, "card_hours": 0.04}, "ωB97M-V": {"core_hours": 0.41, "card_hours": 0.08}, "searches, and other runs": {"core_hours": 438.86, "card_hours": 0.2}}}